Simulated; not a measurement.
{"formula": "MgCd3Te4", "space_group": "Amm2", "property": "point defect", "of": {"defect": "Li on Cd's site", "site": ["Cd", "4e", 0.5, 0.2488, 0.249]}, "method": {"name": "r²SCAN+rVV10 supercell at one k-point, searched from several starting structures in PBEsol, corrected for its size, and set against HSE06's band edges", "program": "VASP 6.6.1, with our DFT code for the band edges and the permittivity, and pydefect 0.10.1 for the correction", "known_error": "Twenty-four acceptors' levels were 0.26 eV from measured ones on average, and mostly too deep; formation energies were 0.5 eV off for Schottky and Frenkel pairs, nearly all in halides, and a like calculation of neutral oxygen vacancies was 0.8 eV off."}, "notes": ["Charges from +1 to −1 were calculated, in a supercell of 48 atoms whose images lie 12.2 Å apart. There, at one mean-value k-point, away from Γ, VASP relaxed nine defect structures with PBEsol, and then, with r²SCAN+rVV10, the best at each charge that the defect held. A relaxation stops, often at its first step in the second functional, once it is predicted to gain under 4 meV more in the first or 8 meV in the second, and that gain is counted. One that runs out of steps may have up to 50 meV left. The size correction (after Kumagai and Oba) uses a static permittivity of 9.5. Of two sites it is on the one that is lowest at a charge of −1, by 0.01 eV in PBEsol. Its other charges were started only there, and on another site its levels may differ.", "Only the nearest neighbours are listed, so longer bonds may be left out.", "The remaining notes are on the crystal's structure and ground state.", "The gap in r²SCAN+rVV10 is typically 20 to 30% too narrow, by our tests.", "With spin–orbit coupling a gap in r²SCAN+rVV10 is usually too narrow, so it needn't be nearer the real one than the gap without."], "structure": {"cell": {"a": 4.596, "b": 9.184, "c": 12.992}, "sites": [["Mg", "2a", 0, 0, 0], ["Cd", "2a", 0, 0, 0.498], ["Cd", "4e", 0.5, 0.2488, 0.249], ["Te", "2b", 0.5, 0, 0.1212], ["Te", "2b", 0.5, 0, 0.6239], ["Te", "4d", 0, 0.247, 0.8752]], "relaxed_in": "r²SCAN+rVV10", "starting_structure": "a calculated one, made by putting other elements into a structure from the Materials Project or the Crystallography Open Database and relaxing it with the learned potential PET-OMat"}, "values": {"host_band_gap_eV": 1.92, "stable_charges": [0, -1], "transition_levels": [{"charges": "0/-1", "above_valence_band_eV": 0.07, "below_conduction_band_eV": 1.85, "kind": "shallow acceptor"}], "formation_energy_with_fermi_level_at_valence_band_top_eV": {"+1": 1.26, "0": 1.11, "-1": 1.18}, "formation_energy_with_fermi_level_in_mid_gap_eV": 0.22, "growth_for_these_energies": {"favours_the_defect": "most", "chemical_potentials_from_elements_at_0_K_eV": {"Li": -1.72, "Cd": -0.94}, "in_equilibrium_with": ["solid CdTe from the Materials Project", "solid Li₂Te from the Materials Project", "solid MgTe₂ from the Materials Project"]}}, "ground_state": {"method": "r²SCAN+rVV10", "program": "our DFT code", "energy_above_hull_meV_per_atom": 2, "magnetic_order": "none"}, "notes_on_the_results": {"notes": ["Aligned by the mean electrostatic potential, HSE06's valence-band top lies 0.23 eV below r²SCAN+rVV10's, and its conduction-band bottom 0.16 eV above r²SCAN+rVV10's, whose gap is 1.52 eV with the supercell's settings. These values leave out spin–orbit coupling, which narrows the ground state's gap by 0.25 eV. Unless it is said below, a deep level stays put while those edges move, so its depth changes by that edge's shift.", "The level (0/−1) is shallow: no deeper state of its hole was found by a search that began in PBEsol, and a hydrogen-like model with a calculated band mass of 0.44 free-electron masses binds it by roughly 0.067 eV. No positive state was found to be stable in the gap (though the crossing (+1/−1) lies only 0.04 eV inside the valence band).", "At a charge of −1, it has 4 Te at 2.74 Å, where Cd had 4 Te at 2.82 Å.", "At a charge of +1 it or the atoms near it can rearrange, but the best such structure that was found misses being stable by 0.15 eV where it comes nearest: it has 4 Te at 2.63 to 2.80 Å, where Cd had 4 Te at 2.82 Å, and lies 0.5 Å off the site, and 2 Te atoms have moved 0.9 Å off their sites.", "These energies put the crystal 2 meV per atom above its competing phases of other formulas, which is within the functional's error, so it is taken as level with them, which narrows the chemical potentials' range or fixes them.", "With the Fermi level less than 0.74 eV below the conduction-band bottom its energy is below zero, so it would form until it had pushed the Fermi level back."]}, "run_times": {"this_property": ["Our DFT code, r²SCAN single point, 2 runs (8 atoms): 6 s (32 k-points) and 13 s (128 k-points) on 4 vCPUs (AMD EPYC).", "Our DFT code, r²SCAN single point with band energies, 3 runs (8 atoms): from 6 s (32 k-points, bands at 10 k-points) to 23 s (32 k-points, bands at 63 k-points) on 4 vCPUs, summing to 42 s.", "Our DFT code, HSE06 single point with band energies (8 atoms, 45 k-points, bands at 1 k-point): 48 s on 16 vCPUs (AMD EPYC).", "Our DFT code, r²SCAN DFPT Γ-point phonons, permittivity and Born charges with their ground state (8 atoms, 54 k-points, 250-point k-mesh for the density and further k-points of its own for the field's response): 3.9 min on 4 vCPUs (AMD EPYC 9R45).", "pydefect, finite-size charge corrections, 8 runs: 2 s each on 4 vCPUs, summing to 16 s.", "Its runs, timed or not, include those on the perfect crystal, and any on an element, but not those behind its hull of competing phases."]}}